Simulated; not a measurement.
{"formula": "CaFe2O4", "space_group": "Pnma", "property": "effective masses", "method": {"name": "r²SCAN+U without spin–orbit coupling or phonons, as the bare bands' conductivity masses, averaged over each edge's carriers at 300 K", "program": "The DFT code and BoltzTraP2 26.3.1", "known_error": "We have no test on magnets, whose masses depend strongly on the functional and the U."}, "notes": ["A carrier's mass is the harmonic mean over directions.", "The distance to the next band is the least at one k-point, among the states within 0.1 eV of the edge.", "A density-of-states mass is that of one band with both spins which would hold as many carriers.", "The moments are held in their order, which a real crystal may have lost at 300 K. Another order, even of nearly the same energy, can halve or double a heavy mass.", "Values are capped at 50 mₑ. A heavier mass is only rough, and the interpolation's noise can make it far too light.", "These masses can depend strongly on the U, and with the same U two codes differed by a quarter in one of our tests. Real carriers in such a crystal may hop as small polarons, which are left out.", "Coordinates of k are in the reciprocal axes of the conventional cell.", "The remaining notes are on the crystal's structure and ground state.", "In our tests on oxides, the gap in r²SCAN with a U missed measured ones by 0.5 eV on average, and was about as often too wide as too narrow.", "r²SCAN+U can choose the wrong magnetic order, or give one to a crystal that really has none."], "structure": {"cell": {"a": 9.228, "b": 3.021, "c": 10.714}, "sites": [["Ca", "4c", 0.2437, 0.25, 0.1545], ["Fe", "4c", 0.0664, 0.25, 0.3877], ["Fe", "4c", 0.082, 0.25, 0.895], ["O", "4c", 0.0822, 0.25, 0.5737], ["O", "4c", 0.2927, 0.25, 0.8367], ["O", "4c", 0.3803, 0.25, 0.5244], ["O", "4c", 0.4759, 0.25, 0.2825]], "relaxed_in": "r²SCAN+U (U = 2.5 eV on Fe)", "starting_structure": "a calculated one from the Materials Project"}, "values": {"electron_mass_mₑ": 2.6, "electron_masses_by_direction_mₑ": {"along b": 0.91, "along a": 23, "along c": "over 50"}, "electron_density_of_states_mass_mₑ": 5.5, "effective_density_of_conduction_states_at_300_K_per_cm3": 3.2e+20, "conduction_bottom_at": "near k = (0.35, 0, 0)", "distance_to_the_next_conduction_band_of_its_spin_eV": 0.0, "distance_to_the_conduction_bottom_of_the_other_spin_eV": 0.12, "hole_mass_mₑ": 1.8, "hole_masses_by_direction_mₑ": {"along b": 0.79, "along c": 2.5, "along a": 38}, "hole_density_of_states_mass_mₑ": 3.0, "effective_density_of_valence_states_at_300_K_per_cm3": 1.3e+20, "valence_top_at": "near k = (0, 0, 0.39)", "distance_to_the_next_valence_band_of_its_spin_eV": 0.0, "distance_to_the_valence_top_of_the_other_spin_eV": 0.15}, "ground_state": {"method": "r²SCAN+U", "program": "dft", "energy_above_hull_meV_per_atom": 0, "magnetic_order": "ferrimagnetic"}, "notes_on_the_results": {"notes": ["The conduction band comes within 0.02 eV of its bottom at a point near k = (0, 0, 0.39) too.", "Electrons, whose edge lies at a point near k = (0.35, 0, 0): 0.91 mₑ along b, 22.7 along a and 150 along c, with a harmonic mean of 2.61. Their band comes within 0.02 eV of that edge at a point near k = (0, 0, 0.39), where the gap counts as direct. Their density-of-states mass, that of one band with both spins which would hold as many carriers as all their valleys do, is 5.52 mₑ. At the edge's own wavevector, the next band of its spin lies 0.03 eV higher. Among the states within 0.1 eV of the edge, that vertical distance falls to zero. The other spin's edge lies about 0.12 eV higher.", "The remaining notes are on the crystal's structure and ground state.", "Its opposed Fe moments are equal, as in an antiferromagnet, and it counts as ferrimagnetic only because no symmetry relates their sites."]}, "run_times": {"this_property": ["r²SCAN+U single point with band energies, 6 runs (28 atoms, 132 k-points, spin-polarised): from 18 s (bands at 2 k-points) to 99 s (bands at 248 k-points) on 16 vCPUs (AMD EPYC), summing to 5.6 min.", "BoltzTraP2, band interpolation and Boltzmann transport (28 atoms, 18 bands, 513 irreducible k-points): 8 s on 4 vCPUs (AMD EPYC).", "Together these used 91 vCPU-minutes."]}}